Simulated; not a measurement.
{"formula": "Ba2Nd2Fe4O11", "space_group": "Cmmm", "property": "refractive index and optical absorption", "method": {"name": "r²SCAN+U by independent particles, moved to HSE06's gap, without excitons, local fields, phonons or spin–orbit coupling", "program": "our DFT code", "known_error": "We have no test on magnets or with 4f electrons held in the core, and in our tests on 54 other crystals with direct gaps over 1.2 eV, it missed the refractive index measured below the gap by 3% on average."}, "notes": ["In a magnet one shift for all transitions is crude, and those within an ion's own shell, which colour many such crystals, are missing. The 4f electrons of Nd are held in the core, so every transition from or to them is missing, and the real crystal can absorb light below these onsets.", "The onsets share the error of HSE06's gap. In our tests on 44 magnetic insulators of 3d metals, HSE06 missed the measured gap, mostly an edge of absorption, by 0.7 eV on average, and was usually too wide.", "The remaining notes are on the crystal's structure and ground state.", "Nd is calculated as trivalent, with its 4f electrons held in the core, so their moment and levels are left out. Its PAW file is pslibrary's, regenerated with an added f projector that was set by agreement with VASP.", "In our tests on oxides, the gap in r²SCAN with a U missed measured ones by 0.5 eV on average, and was about as often too wide as too narrow.", "r²SCAN+U can choose the wrong magnetic order, or give one to a crystal that really has none."], "structure": {"cell": {"a": 7.989, "b": 15.591, "c": 3.905}, "sites": [["Ba", "4e", 0.25, 0.25, 0], ["Nd", "4g", 0.27, 0, 0], ["Fe", "4j", 0, 0.125, 0.5], ["Fe", "4j", 0, 0.3761, 0.5], ["O", "2c", 0.5, 0, 0.5], ["O", "4i", 0, 0.0922, 0], ["O", "4i", 0, 0.3818, 0], ["O", "4j", 0, 0.2473, 0.5], ["O", "8q", 0.2411, 0.1055, 0.5]], "relaxed_in": "r²SCAN+U (U = 2.5 eV on Fe)", "starting_structure": "a measured one from the Crystallography Open Database"}, "values": {"refractive_index_at_long_wavelengths": 2.2, "electronic_permittivity": 4.83, "refractive_index_at_589_nm": 2.28, "refractive_index_at_589_nm_by_polarisation": {"along a": 2.28, "along b": 2.27, "along c": 2.3}, "birefringence_at_long_wavelengths": 0.023, "birefringence_at_589_nm": 0.027, "abbe_number": 18, "onset_of_direct_absorption_at_1_per_μm_eV": 3.64, "onset_above_band_gap_eV": 0.29, "onset_of_direct_absorption_at_10_per_μm_eV": 3.79, "direct_absorption_at_589_nm_per_μm": 0, "efficiency_of_an_ideal_solar_cell_0.5_μm_thick_by_direct_absorption_percent": 0.7}, "ground_state": {"method": "r²SCAN+U", "program": "our DFT code", "energy_above_hull_meV_per_atom": 2, "magnetic_order_without_4f_moments": "antiferromagnetic"}, "notes_on_the_results": {"notes": ["Every transition is moved up by 1.04 eV, which makes the least direct gap 3.64 eV, as in HSE06. The band gap in HSE06 is 3.35 eV, and without phonons nothing is absorbed between the two.", "The transition across r²SCAN+U's least direct gap is weak: its Kane energy 2|p|²/m is 0.25 eV, as a mean over polarisations (0.00 along a, 0.75 along b and 0.00 along c). The first transition at that point whose mean Kane energy is 1 eV or more lies 1.78 eV higher.", "Some polarisation reaches 1 per μm at 3.64 eV, and at 3.72 eV all of them do, a spread of 0.08 eV. By axis, it is first reached at 3.72 eV along a, 3.64 eV along b and 3.66 eV along c.", "Up to 11 eV, the mean ε₂, smoothed by 0.1 eV, has peaks of 6.4 at 5.5 eV and 5.1 at 9.9 eV.", "The remaining notes are on the crystal's structure and ground state.", "The crystal's relaxation began in space group Pmna with 38 atoms in the primitive cell, and ended within 0.03 Å of the higher symmetry of space group Cmmm."]}, "run_times": {"this_property": ["Our DFT code, HSE06 single point with band energies (38 atoms, 16 k-points, bands at 6 k-points, spin-polarised): 9.4 min on 32 vCPUs (AMD EPYC).", "Our DFT code, r²SCAN+U single point with independent-particle optics (38 atoms, 75 k-points, 359 bands, k·p interpolation between the k-points, spin-polarised): 2.5 min on 16 vCPUs (AMD EPYC).", "Our DFT code, r²SCAN+U single point with independent-particle optics (38 atoms, 75 k-points, 1 k-point for the optics, 138 empty bands, spin-polarised): 55 s on 16 vCPUs (AMD EPYC).", "Together these used 5.9 vCPU-hours."]}}